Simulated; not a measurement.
{"material": "amorphous Ta₅₉Al₂₅Ba₁₆ oxide", "family": "optical oxide films and glasses", "design": {"base": "Ta", "second": "Al", "second_percent": 25, "third": "Ba", "third_percent": 16, "fourth": null, "fourth_percent": 0}, "nominal_atomic_percent": {"Al": 8.31, "Ba": 5.32, "O": 66.78, "Ta": 19.6}, "method": "One cell of this glass, which learned potentials quenched from the melt and DFT then relaxed. One cell's values scatter about the glass's. Springs kept the hot anions from pairing. So fast a quench leaves more disorder than a real glass has, and the composition may really crystallise or unmix. VASP then calculated the cells in r²SCAN+rVV10 at one k-point, without spin. A cell counts as relaxed if no force is over 0.15 eV/Å. A learned potential proposes how the ions follow a strain or a field, and directions in which it slides are pinned. That can leave one cell's modulus a fifth too high. The moduli are Voigt's averages, an upper bound. Neighbours are counted within 1.32 times the cation's usual distance to its three nearest anions, and their means are over the cations. The mean bond length averages each kind of bond's median. The formation energy is from the elements' crystals and molecules, whose runs had their own cutoff and k-meshes, with no correction. The electrons' responses are plain r²SCAN's. The spectrum is of independent electrons on a finer mesh, with the empty bands raised by HSE06's shift. Tauc's line is fitted where α is 30,000 to 200,000 per cm, and no gap is given where it ends well below the cells' lowest transitions. The index is at 633 nm, from ε∞ in a finite field, with that spectrum's dispersion.", "check_against_measurements": {"summary": "Against measurements on dense films and bulk glasses of oxides and oxynitrides, this method's mean error, and its root-mean-square error in a change, were: density 1% low and 5% (45 cases); Young's modulus 18% low and 21% (29 cases); index 1% high and 3% (34 cases); dielectric constant κ 3% low and 37% (76 cases); Tauc gap 13% low and 23% (31 cases, and 1 with no value). Over amorphous materials of all sorts, they were 1% high and 2% for 50 bond lengths, and 1% high and 13% for 53 coordination numbers. No formation energy or thermal conductivity was compared.", "properties": {"density": {"bar": "met", "least_change_taken_as_resolved": "12%"}, "Young's modulus": {"bar": "missed, with an error in a change of 21% (23% among films), against a bar of 11% and 64% for predicting no change", "least_change_taken_as_resolved": "26%"}, "refractive index": {"bar": "missed, with an error in a change of 4.1% among films, against a bar of 3.5% and 19% for predicting no change", "least_change_taken_as_resolved": "7%"}, "dielectric constant κ": {"bar": "missed, with an error in a change of 37% (45% among films), against a bar of 15% and 90% for predicting no change", "least_change_taken_as_resolved": "57%"}, "Tauc gap": {"bar": "missed, with an error in a change of 23%, against a bar of 9% and 39% for predicting no change", "least_change_taken_as_resolved": "26%"}, "mean bond length": {"bar": "missed, with an error in a change of 2.7% among films, against a bar of 2% and 22% for predicting no change", "least_change_taken_as_resolved": "4%"}, "mean coordination number": {"bar": "missed, with an error in a change of 13% (15% among films), against a bar of 10% and 69% for predicting no change", "least_change_taken_as_resolved": "17%"}}}, "atoms_in_the_cell": {"Al": 9, "Ba": 5, "O": 66, "Ta": 19}, "density_g_per_cm3": 6.669, "youngs_modulus_gpa": 86.093, "mean_coordination": 5.727, "mean_bond_length_angstrom": 2.123, "formation_energy_ev_per_atom": -3.131, "bulk_modulus_gpa": 74.458, "shear_modulus_gpa": 32.928, "failures": [], "structure_from_the_learned_potential": {"cubic_cell_side_angstrom": 11.11, "positions_angstrom": {"Al": [[3.309, 10.664, 0.953], [3.319, 6.546, 9.571], [1.764, 10.835, 8.833], [4.793, 8.251, 7.193], [7.039, 7.614, 8.903], [3.748, 9.376, 9.756], [5.548, 1.397, 0.564], [6.682, 3.428, 2.637], [6.994, 0.709, 4.251]], "Ba": [[3.684, 2.468, 4.063], [8.478, 8.471, 4.608], [0.619, 1.868, 0.126], [7.878, 3.887, 10.282], [10.363, 0.771, 4.322]], "O": [[1.747, 3.749, 6.587], [4.352, 6.729, 1.777], [1.569, 10.773, 7.002], [9.759, 1.29, 1.801], [10.054, 10.794, 10.961], [4.906, 4.388, 5.758], [9.76, 6.314, 5.529], [1.657, 6.114, 9.866], [11.072, 9.32, 5.188], [8.744, 8.837, 0.676], [3.641, 7.861, 10.833], [4.872, 10.001, 11.043], [7.017, 3.611, 7.304], [9.018, 6.661, 2.727], [6.565, 7.805, 10.658], [7.173, 0.618, 0.803], [6.636, 5.629, 1.017], [2.94, 4.444, 2.047], [3.43, 1.707, 6.788], [0.556, 5.888, 7.377], [2.51, 9.939, 4.167], [5.429, 1.366, 9.934], [8.44, 10.192, 6.434], [0.612, 5.66, 1.263], [6.224, 2.024, 3.487], [4.09, 9.453, 2.171], [8.322, 3.992, 2.735], [1.659, 10.58, 1.749], [9.083, 6.107, 11.097], [2.585, 5.46, 4.606], [5.861, 3.162, 1.036], [1.536, 7.535, 2.924], [5.419, 4.61, 3.191], [1.482, 1.521, 5.003], [7.364, 5.82, 4.658], [8.086, 10.827, 3.28], [4.184, 5.258, 10.551], [3.677, 8.055, 8.519], [0.075, 4.799, 3.61], [6.639, 8.204, 2.145], [9.289, 4.411, 7.884], [3.488, 5.586, 7.895], [6.316, 5.89, 8.865], [0.234, 8.233, 0.328], [10.292, 7.154, 9.182], [10.542, 1.994, 6.825], [2.039, 7.547, 6.167], [8.207, 7.188, 7.622], [8.352, 1.249, 8.304], [6.192, 8.969, 8.029], [3.992, 9.25, 6.021], [5.666, 10.656, 4.421], [5.018, 7.624, 4.145], [6.006, 0.471, 7.272], [8.409, 9.356, 9.173], [5.392, 6.705, 6.515], [10.274, 9.662, 2.601], [3.667, 10.755, 8.542], [4.688, 3.283, 8.473], [9.209, 3.697, 5.267], [0.311, 9.755, 8.956], [2.378, 10.326, 10.496], [10.708, 4.09, 10.297], [7.964, 1.475, 5.538], [1.469, 1.462, 8.808], [3.989, 1.105, 1.339]], "Ta": [[4.739, 5.023, 1.158], [9.743, 6.141, 7.435], [11.101, 5.844, 10.591], [5.558, 5.865, 4.7], [5.47, 4.715, 7.631], [5.192, 8.293, 0.859], [4.639, 1.274, 8.216], [0.729, 9.006, 1.973], [8.691, 2.627, 6.839], [10.125, 9.107, 10.057], [7.597, 10.628, 7.909], [2.165, 5.62, 6.542], [8.003, 7.1, 1.171], [8.738, 10.929, 1.429], [9.293, 5.046, 3.992], [4.375, 9.391, 4.129], [1.662, 9.346, 5.77], [1.44, 1.91, 6.817], [1.633, 5.606, 2.867]]}}, "structure_relaxed_by_dft": {"cubic_cell_side_angstrom": 11.053, "positions_angstrom": {"Al": [[3.306, 10.659, 0.93], [3.293, 6.514, 9.508], [1.77, 10.78, 8.794], [4.716, 8.236, 7.127], [7.055, 7.632, 8.838], [3.758, 9.326, 9.7], [5.571, 1.409, 0.541], [6.702, 3.443, 2.587], [6.911, 0.708, 4.233]], "Ba": [[3.706, 2.397, 4.058], [8.282, 8.379, 4.685], [0.625, 1.844, 0.153], [7.855, 3.878, 10.202], [10.233, 0.713, 4.379]], "O": [[1.834, 3.673, 6.318], [4.345, 6.673, 1.817], [1.539, 10.707, 6.978], [9.735, 1.264, 1.866], [9.929, 10.803, 10.86], [4.915, 4.327, 5.742], [9.726, 6.308, 5.478], [1.642, 6.103, 9.816], [10.875, 9.196, 5.279], [8.735, 8.821, 0.713], [3.637, 7.812, 10.774], [4.877, 9.957, 10.991], [6.948, 3.537, 7.334], [8.992, 6.658, 2.75], [6.542, 7.764, 10.604], [7.153, 0.617, 0.824], [6.628, 5.621, 1.059], [2.948, 4.35, 1.991], [3.456, 1.678, 6.701], [0.565, 5.681, 7.314], [2.277, 9.668, 4.032], [5.504, 1.333, 9.85], [8.419, 10.17, 6.45], [0.608, 5.557, 1.26], [6.239, 2.031, 3.408], [3.977, 9.389, 2.133], [8.347, 3.993, 2.675], [1.65, 10.704, 1.708], [9.069, 6.131, 11.027], [2.797, 5.527, 4.524], [5.876, 3.178, 0.978], [1.53, 7.433, 2.88], [5.379, 4.542, 3.152], [1.482, 1.338, 4.954], [7.255, 5.766, 4.601], [7.988, 10.719, 3.303], [4.183, 5.248, 10.48], [3.618, 8.02, 8.459], [0.152, 4.772, 3.684], [6.624, 8.21, 2.137], [9.194, 4.425, 7.85], [3.433, 5.521, 7.884], [6.309, 5.9, 8.787], [0.29, 8.296, 0.419], [10.269, 7.132, 9.106], [10.516, 2.037, 6.786], [1.932, 7.461, 6.173], [8.169, 7.186, 7.504], [8.35, 1.261, 8.302], [6.128, 8.936, 7.956], [3.845, 9.234, 5.971], [5.466, 10.725, 4.367], [5.095, 7.703, 4.157], [6.003, 0.473, 7.197], [8.338, 9.226, 9.146], [5.247, 6.664, 6.46], [10.28, 9.644, 2.639], [3.677, 10.696, 8.489], [4.606, 3.276, 8.475], [9.117, 3.711, 5.255], [0.316, 9.721, 8.954], [2.391, 10.273, 10.443], [10.633, 4.038, 10.218], [7.886, 1.484, 5.517], [1.528, 1.474, 8.738], [4.019, 1.139, 1.308]], "Ta": [[4.693, 4.955, 1.149], [9.721, 6.133, 7.391], [11.04, 5.783, 10.542], [5.435, 5.83, 4.631], [5.421, 4.694, 7.608], [5.169, 8.245, 0.859], [4.637, 1.278, 8.157], [0.842, 9.065, 2.075], [8.631, 2.629, 6.824], [10.09, 9.058, 10.079], [7.564, 10.59, 7.925], [2.192, 5.535, 6.462], [7.961, 7.063, 1.199], [8.703, 10.852, 1.459], [9.278, 5.046, 3.974], [4.258, 9.364, 4.09], [1.548, 9.245, 5.767], [1.449, 1.855, 6.743], [1.67, 5.549, 2.85]]}}, "run_times": ["melt and quench on the learned potential PET-MAD-S 1.6 (with VASP's single points, to correct its pressure), 6 runs (99 to 102 atoms): 6,696 to 7,727 s each on 4 vCPUs (AMD EPYC).", "r²SCAN+rVV10 relaxation in VASP, 6 runs (99 to 102 atoms): 530 to 1,729 s each on 16 vCPUs (AMD EPYC, Intel Xeon).", "r²SCAN response to a field in VASP, 4 runs (99 to 102 atoms): 1,496 to 3,084 s each on 16 vCPUs (AMD EPYC, Intel Xeon).", "r²SCAN+rVV10 force constants in VASP, 4 runs (99 to 102 atoms): 466 to 934 s each on 16 vCPUs (AMD EPYC, Intel Xeon).", "r²SCAN+rVV10 elastic constants in VASP, 6 runs (99 to 102 atoms): 766 to 1,276 s each on 16 vCPUs (AMD EPYC, Intel Xeon).", "HSE06 levels in VASP, 4 runs (99 to 102 atoms): 143 to 382 s each on 16 vCPUs (AMD EPYC).", "r²SCAN optical spectrum in VASP, 4 runs (99 to 102 atoms): 580 to 981 s each on 16 vCPUs (AMD EPYC, Intel Xeon)."]}